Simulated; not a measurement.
{"formula": "C14H20Br3IN2", "space_group": "C2/c", "property": "vacancy", "of": {"defect": "H vacancy", "site": ["H", "8f", 0.077, 0.1419, 0.5697], "charge": 0}, "method": {"name": "r²SCAN+rVV10 supercell, relaxed in a fixed cell", "program": "dft", "known_error": "In 25 pure metals the vacancy's energy was 0.3 eV from the measured one on average and up to 1.1 eV off, and five vacancies other than O's in compounds with a gap were 0.2 to 1.1 eV too low; no alloy or metallic compound was checked, and of magnetic compounds only two oxides, whose O vacancies were 0.3 and 0.9 eV too high."}, "notes": ["It is in a supercell of 80 atoms that repeats every 8.8 Å.", "In the compound the chemical potential of H is at most its element's, and wherever it is lower, the vacancy costs less by as much.", "Only the neutral defect was calculated, though in a crystal with a gap a charged one may cost less.", "An element's sites are numbered in the order in which the structure lists them.", "The values leave out spin–orbit coupling.", "The remaining notes are on the crystal's structure and ground state.", "In a crystal of molecules, the gap in r²SCAN+rVV10 was typically 35 to 45% narrower than by G₀W₀ in our tests.", "With spin–orbit coupling a gap in r²SCAN+rVV10 is usually too narrow, so it needn't be nearer the real one than the gap without."], "caution": "The crystal's structure or ground state is in some doubt; see the notes after the results.", "structure": {"cell": {"a": 13.876, "b": 10.853, "c": 13.398, "beta": 107.89}, "sites": [["C", "8f", 0.0579, 0.1435, 0.4844], ["C", "8f", 0.0482, 0.1854, 0.0633], ["C", "8f", 0.0947, 0.2741, 0.02], ["C", "8f", 0.1927, 0.311, 0.0744], ["C", "8f", 0.1967, 0.1693, 0.2122], ["C", "8f", 0.2563, 0.2406, 0.8293], ["C", "8f", 0.2556, 0.3918, 0.6854], ["H", "8f", 0.077, 0.1419, 0.5697], ["H", "8f", 0.0706, 0.0526, 0.4559], ["H", "8f", 0.0542, 0.3137, 0.9445], ["H", "8f", 0.0675, 0.0672, 0.1874], ["H", "8f", 0.1093, 0.2085, 0.4638], ["H", "8f", 0.1797, 0.2127, 0.7867], ["H", "8f", 0.1825, 0.4308, 0.6833], ["H", "8f", 0.1964, 0.0352, 0.3289], ["H", "8f", 0.2424, 0.3238, 0.6225], ["H", "8f", 0.2287, 0.3809, 0.0404], ["N", "8f", 0.1016, 0.1365, 0.1567], ["I", "4e", 0, 0.4366, 0.25], ["Br", "4e", 0, 0.9067, 0.25], ["Br", "8f", 0.187, 0.4318, 0.3945]], "relaxed_in": "r²SCAN+rVV10", "starting_structure": "a measured one from the Crystallography Open Database"}, "values": {"formation_energy_with_its_atom_put_in_its_element_eV": 1.71, "the_same_with_no_atom_moved_eV": 2.55, "element_as": "H₂ molecules", "change_of_net_moment_muB": 1.0}, "ground_state": {"method": "r²SCAN+rVV10", "program": "dft", "energy_above_hull_meV_per_atom": 111, "magnetic_order": "none"}, "notes_on_the_results": {"notes": ["Of the sites that DFT relaxed, the cheapest is H1.", "Relaxing moves the nearest atom, C, by 0.04 Å inwards. The distances that shorten by 0.4 Å or more, to under 3.6 Å, are 1 Br–H from 4.70 to 3.33 Å, 1 H–N from 4.57 to 3.57 Å, 1 H–H from 3.11 to 2.53 Å, 1 H–H from 3.36 to 2.83 Å, 1 H–H from 4.13 to 2.94 Å, 1 H–H from 3.70 to 3.13 Å and 2 more, which may include new bonds. One further H atom moves by 1.4 Å.", "The crystal's gap in r²SCAN+rVV10 is 2.74 eV, and the vacancy leaves 1.0 empty states in it, about 1.7 eV above the valence band. Its filled levels lie up to about 0.2 eV above the valence band.", "A learned potential (PET-OMat) gave DFT its first guesses, and found no other low minimum by pushing the atoms around this vacancy. From the undistorted crystal, DFT reached the same energy. Also relaxed: H5, at the same energy (its largest move is H's 0.49 Å); H7, 0.03 eV higher (its largest move is H's 1.04 Å); H9, 0.03 eV higher (its largest move is H's 0.87 Å); H10, 0.05 eV higher; H4, 0.74 eV higher. H2 and H8 don't count, since on relaxing a neighbour moves into the vacancy. Further sites were relaxed only with that potential, which puts H6 and H3 higher, though it can misrank them.", "The remaining notes are on the crystal's structure and ground state.", "The crystal's relaxation moved far from the starting structure.", "Its volume ends 7% smaller than in the measured structure from which it began. The calculation leaves out thermal and zero-point expansion."]}, "run_times": {"this_property": ["The learned potential PET-OMat, relaxations of a supercell with a vacancy (79 atoms, 10 defect positions): 6.4 min on 16 vCPUs (Intel Xeon).", "r²SCAN+rVV10 relaxation in a fixed cell, 33 runs (9 k-points): from 28 s (79 atoms, 11 steps) to 3.0 min (79 atoms, spin-polarised, 18 steps) on 16 vCPUs, summing to 36 min.", "r²SCAN+rVV10 single point, 47 runs: from 9 s (80 atoms, 18 k-points) to 65 s (79 atoms, 9 k-points, spin-polarised) on 16 vCPUs, summing to 24 min.", "Together these used 18 vCPU-hours.", "Its runs, timed or not, include those on the perfect crystal, but not any shared ones behind its element's energy."]}}